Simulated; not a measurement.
{"formula": "ZnGa2Se2S2", "space_group": "P1", "property": "Pockels effect", "method": {"name": "r²SCAN perturbation theory for χ⁽²⁾, the Raman tensors, the Born charges and the vibrations at Γ, in a clamped cell at 0 K and at low optical frequency", "program": "The DFT code, with our own scripts for combining those by Veithen, Gonze and Ghosez's formula", "known_error": "In our tests on ten bulk crystals with gaps over 1.5 eV in r²SCAN, a main entry was typically 16% from the measured one and 0.6 to 1.3 times it, but three or four times off against films of AlN and GaN, and other entries were rougher."}, "notes": ["r is in Voigt's notation, with x along a, y along b and z normal to both. Symmetry gives the entries that aren't listed, and all change sign in the inverted crystal.", "Each largest value is over all polarisations of the light and directions of the field. The field's sense, which isn't given, is the one that makes r positive, and its parts' signs follow that.", "A field E changes the refractive index n by −n³rE/2.", "The electrons' and the ions' parts are given for the six largest entries only.", "The remaining notes are on the crystal's structure and ground state.", "The gap in r²SCAN is typically 20 to 30% too narrow, by our tests."], "structure": {"cell": {"a": 5.427, "b": 5.458, "c": 6.532, "alpha": 113.81, "beta": 114.32, "gamma": 90.05}, "sites": [["Zn", "1a", 0, 0, 0], ["Ga", "1a", 0.2604, 0.7597, 0.4988], ["Ga", "1a", 0.4989, 0.518, 0.9976], ["Se", "1a", 0.1065, 0.1421, 0.7287], ["Se", "1a", 0.8692, 0.3859, 0.269], ["S", "1a", 0.3841, 0.8827, 0.2522], ["S", "1a", 0.6221, 0.63, 0.745]], "relaxed_in": "r²SCAN", "starting_structure": "a calculated one from the Open Quantum Materials Database"}, "values": {"largest_r_pm_per_V": 3.77, "largest_n3r_pm_per_V": 56.9, "largest_n3r_over_the_permittivity_along_the_field_pm_per_V": 6.23, "of_the_largest_r": {"light_polarised": "at θ = 54° from z and φ = 43° from x", "field": "at θ = 52° from z and φ = 44° from x", "electrons_part_pm_per_V": 3.22, "ions_part_pm_per_V": 0.55, "clamped_permittivity_along_the_field": 9.43, "vibrations_that_give_most": [{"frequency_cm-1": 154, "part_pm_per_V": 0.43, "kinetic_energy": "50% on Ga, 33% on S and 13% on Se"}, {"frequency_cm-1": 205, "part_pm_per_V": -0.38, "kinetic_energy": "58% on Se, 19% on Zn and 17% on S"}, {"frequency_cm-1": 263, "part_pm_per_V": 0.37, "kinetic_energy": "46% on S, 28% on Ga and 25% on Zn"}]}, "of_the_largest_n3r_over_the_permittivity": {"light_polarised": "at θ = 50° from z and φ = −53° from x", "field": "at θ = 59° from z and φ = −50° from x", "refractive_index": 2.487, "r_pm_per_V": 3.68, "electrons_part_pm_per_V": 3.27, "ions_part_pm_per_V": 0.4, "clamped_permittivity_along_the_field": 9.07, "vibrations_that_give_most": [{"frequency_cm-1": 205, "part_pm_per_V": -0.52, "kinetic_energy": "58% on Se, 19% on Zn and 17% on S"}, {"frequency_cm-1": 178, "part_pm_per_V": 0.36, "kinetic_energy": "46% on Se, 31% on S and 15% on Zn"}]}, "r_pm_per_V": {"r52": 2.94, "r41": 2.93, "r63": 2.87, "r43": 0.53, "r32": 0.44, "r22": 0.36, "r42": -0.35, "r11": 0.35, "r23": -0.33, "r53": 0.31, "r51": 0.19, "r13": 0.18, "r33": -0.17, "r31": 0.15, "r12": -0.11, "r61": -0.08, "r21": -0.05, "r62": -0.01}, "electrons_parts_pm_per_V": {"r52": 2.61, "r41": 2.58, "r63": 2.67, "r43": 0.42, "r32": 0.39, "r22": 0.25}, "ions_parts_pm_per_V": {"r52": 0.33, "r41": 0.35, "r63": 0.21, "r43": 0.12, "r32": 0.05, "r22": 0.11}, "refractive_indices_for_light_polarised": {"at θ = 80° from z and φ = −177° from x": 2.45, "at θ = 77° from z and φ = 91° from x": 2.466, "at θ = 17° from z and φ = −50° from x": 2.499}}, "ground_state": {"method": "r²SCAN", "program": "dft", "energy_above_hull_meV_per_atom": 5, "magnetic_order": "none"}, "notes_on_the_results": {"notes": ["The electrons' response keeps r²SCAN's own gap, which is about 2.4 eV on its k-mesh, though a mesh can miss the band edges. The cell is clamped, as above its acoustic resonances, so the part that a piezoelectric strain adds is left out.", "The product n³r is largest for about the same light and field as r."]}, "run_times": {"this_property": ["r²SCAN DFPT Raman tensors and χ⁽²⁾ with their ground state (7 atoms, 100 k-points, 294-point k-mesh for the density and further k-points of its own for the field's response): 6.2 min on 16 vCPUs (Intel Xeon).", "r²SCAN DFPT Γ-point phonons, permittivity and Born charges with their ground state (7 atoms, 100 k-points, further k-points of its own for the field's response): 67 s on 16 vCPUs (AMD EPYC).", "Together these used 2.0 vCPU-hours."]}}